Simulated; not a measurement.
{"material": "P6/mmm SrPd₅(10-10) on Im-3m W(110)", "family": "joints between two conductors", "design": {"substrate": "W", "film": "SrPd5", "fit": 1}, "method": "One abrupt interface between two stoichiometric slabs in vacuum, at 0 K, with the film strained to the substrate. Indices are on the axes of each space group's standard setting. Each crystal was relaxed beforehand in r²SCAN+rVV10 in VASP. The learned potential PET-MAD ranked its faces and endings, and with D3 chose the arrangement, and but for magnetic metals and some other magnets set the film's thinning and inner displacements and each slab's far face, which DFT holds as they are. r²SCAN+rVV10 in our DFT code (PAW, 480 eV, dipole correction) relaxed up to 6 Å on each side of the interface, and the same atoms of each slab alone, for up to three pairs of endings. The values are those of the pair with the highest work of separation less the cost of its two cuts, which is the potential's less what the bare slabs gain in DFT.", "check_against_measurements": {"summary": "The works were compared with published values for 30 pairs. The 6 pairs of solid elements, whose values rest on estimated surface energies, were 0.27 J/m² off (root mean square), but the 24 of a metal on a carbide, nitride or boride, mostly measured as liquid drops and then raised by 28% (the median by which the solid metals' calculated surface energies exceed their liquids' measured surface tensions), were 1.3 J/m² too high on average, and their differences hardly beat predicting none (1.15 against 1.26 J/m²). The work functions of 41 faces, nearly all of elements, were 0.31 eV off, and 0.11 eV too low on average. Works between other compounds, and the distance, are unchecked. About a fifth of the library was added after this comparison: most of its magnets, ordered alloys and semimetals, every crystal of over 24 atoms, and those with Pr, Nd or a noble gas.", "properties": {"work of separation": {"bar": "missed, with an error in a change of 1.18 J/m², against a bar of 0.45 and 1.44 for predicting no change", "least_change_taken_as_resolved": "1.45 J/m²"}, "contact potential": {"bar": "missed, with an error in a change of 0.41 eV, against a bar of 0.30 and 0.82 for predicting no change", "least_change_taken_as_resolved": "0.45 eV"}}}, "warnings": ["Nothing tests how far the two crystals would react in time, or whether this interface could be grown. Other faces, endings or oxygen contents can give very different values."], "substrate": {"formula": "W", "space_group": "Im-3m", "lattice_lengths_A": [3.159, 3.159, 3.159], "face": "(110)", "cells_in_the_ending": 1, "outer_planes_before_relaxing": "W, W at 2.2 Å", "bare_work_function_eV": 4.98}, "film": {"formula": "SrPd5", "space_group": "P6/mmm", "lattice_lengths_A": [5.387, 5.387, 4.39], "face": "(10-10)", "cells_in_the_ending": 1, "outer_planes_before_relaxing": "Pd, Pd₂ at 0.8 Å, Pd at 1.6 Å", "on_the_relaxed_bare_face": "each element's outermost atom lies at a depth of 0.0 Å for Pd and 2.9 Å for Sr", "note": "The lattice lengths are the unstrained crystal's, and the bare levels the strained film's.", "bare_work_function_eV": 5.36}, "fit": "3 cells of SrPd₅(10-10) on 10 of W(110), with [0001] along [1-10], in 70.6 Å² and 114 atoms; the film is strained by +1.8% and −2.3% in the plane and +0.4% along its normal", "values": {"work_of_separation_J_per_m2": 4.54, "shortest_distance_across_A": 2.55, "contact_potential_eV": 0.39}, "standard_errors": {}, "definitions": {"work_of_separation_J_per_m2": "The energy to part the interface into two relaxed slabs, with the film still strained.", "shortest_distance_across_A": "The shortest distance between an atom of the substrate and one of the film.", "contact_potential_eV": "The film's work function less the substrate's, on the bare faces that join."}, "search": ["the learned potential PET-MAD, with D3's dispersion, relaxed 32 placings of 2 pairs of endings, and has a work of separation of 4.93 J/m² for this one", "SrPd₅ ends, before relaxing and in one cell of its face, in Pd, Pd₂ at 0.8 Å, Pd at 1.6 Å"], "other_endings": [], "bonding": "shortest distance across 2.55 Å (Pd–W, the film's atom first); contacts within 1.17 times their covalent radii and 0.7 Å of both atoms' shortest: Pd–W 42.5 per nm² at 2.55–3.37 Å", "structure": {"cell_A": [[-3.648, 2.579, 0.0], [-9.119, -12.896, 0.0], [0.0, 0.0, 38.4]], "symbols": "W W W W W W W W W W W W W W W W W W W W W W W W W W W W W W W W W W W W W W W W W W W W W W W W W W W W W W W W W W W W Sr Pd Pd Pd Pd Pd Sr Pd Pd Pd Pd Pd Sr Pd Pd Pd Pd Pd Sr Pd Pd Pd Pd Pd Sr Pd Pd Pd Pd Pd Sr Pd Pd Pd Pd Pd Sr Pd Pd Pd Pd Pd Sr Pd Pd Pd Pd Pd Sr Pd Pd Pd Pd Pd", "substrate_atoms": 60, "positions_from_the_learned_potential_A": [[-9.12, -9.02, 6.65], [-10.03, -10.32, 8.8], [-9.12, -9.03, 11.03], [-10.02, -10.32, 13.25], [-9.1, -9.04, 15.5], [-10.04, -10.37, 17.66], [-6.38, -9.02, 6.65], [-10.94, -7.74, 8.8], [-10.03, -6.45, 11.03], [-10.94, -7.73, 13.26], [-6.39, -9.02, 15.52], [-10.91, -7.79, 17.64], [-7.29, -6.45, 6.65], [-8.21, -7.74, 8.8], [-7.3, -6.45, 11.03], [-8.21, -7.73, 13.27], [-7.32, -6.43, 15.52], [-8.21, -7.73, 17.78], [-4.56, -6.45, 6.65], [-9.12, -5.16, 8.8], [-4.56, -6.45, 11.03], [-5.48, -7.73, 13.27], [-4.6, -6.42, 15.52], [-5.56, -7.74, 17.73], [-5.47, -3.87, 6.65], [-6.38, -5.16, 8.8], [-5.47, -3.87, 11.03], [-6.39, -5.15, 13.27], [-5.49, -3.84, 15.52], [-6.47, -5.1, 17.65], [-2.73, -3.87, 6.65], [-7.29, -2.58, 8.8], [-2.74, -3.87, 11.03], [-3.66, -5.15, 13.27], [-2.74, -3.86, 15.52], [-3.67, -5.08, 17.73], [-3.65, -1.29, 6.65], [-4.56, -2.58, 8.8], [-3.65, -1.29, 11.03], [-4.56, -2.58, 13.27], [-3.63, -1.3, 15.5], [-4.56, -2.58, 17.79], [-0.91, -1.29, 6.65], [-5.47, 0.0, 8.8], [-0.91, -1.29, 11.03], [-5.47, -0.01, 13.26], [-4.54, 1.28, 15.47], [-5.41, -0.01, 17.64], [-10.94, -11.6, 6.65], [-2.73, 0.0, 8.8], [-10.94, -11.61, 11.03], [-2.73, -0.01, 13.25], [-10.92, -11.62, 15.46], [-2.69, 0.03, 17.65], [-8.21, -11.6, 6.65], [-12.77, -10.32, 8.8], [-11.85, -9.03, 11.03], [-3.64, 2.57, 13.25], [-11.84, -9.04, 15.47], [-12.74, -10.33, 17.7], [-5.49, -5.78, 31.65], [-5.79, -2.34, 31.75], [-7.01, -7.93, 30.2], [-8.07, -5.57, 29.43], [-6.55, -3.42, 29.43], [-5.49, -5.78, 28.63], [-3.97, -3.63, 27.09], [-7.31, -4.49, 27.1], [-5.49, -5.78, 25.55], [-6.55, -3.42, 24.77], [-8.07, -5.56, 24.77], [-3.94, -3.6, 23.95], [-5.49, -5.77, 22.63], [-5.8, -2.37, 22.42], [-6.97, -7.89, 20.91], [-7.9, -5.69, 19.96], [-6.37, -3.53, 19.96], [-5.28, -5.93, 19.74], [-2.45, -1.48, 31.65], [-11.87, -10.93, 31.75], [-3.97, -3.63, 30.2], [-5.03, -1.27, 29.43], [-3.51, 0.88, 29.43], [-2.45, -1.48, 28.63], [-10.05, -12.22, 27.09], [-4.27, -0.19, 27.1], [-2.45, -1.48, 25.55], [-3.51, 0.88, 24.77], [-5.03, -1.27, 24.77], [-10.05, -12.23, 24.02], [-2.41, -1.39, 22.57], [-11.88, -10.93, 22.31], [-3.99, -3.68, 20.89], [-5.24, -1.24, 20.03], [-3.79, 1.01, 19.92], [-2.76, -1.48, 19.74], [-8.53, -10.08, 31.65], [-8.83, -6.64, 31.75], [-10.05, -12.23, 30.2], [-11.11, -9.87, 29.43], [-9.59, -7.72, 29.43], [-8.53, -10.08, 28.63], [-7.01, -7.92, 27.09], [-10.35, -8.79, 27.1], [-8.53, -10.08, 25.55], [-9.59, -7.71, 24.77], [-11.11, -9.86, 24.77], [-7.03, -7.96, 23.95], [-8.6, -10.15, 22.57], [-8.82, -6.62, 22.42], [-10.3, -12.05, 20.03], [-11.32, -9.64, 19.92], [-9.69, -7.51, 20.02], [-8.64, -9.78, 19.74]], "relaxed_positions_A": [[-9.12, -9.02, 6.65], [-10.03, -10.32, 8.8], [-9.12, -9.03, 11.03], [-10.02, -10.32, 13.25], [-9.11, -9.03, 15.5], [-10.05, -10.36, 17.66], [-6.38, -9.02, 6.65], [-10.94, -7.74, 8.8], [-10.03, -6.45, 11.03], [-10.94, -7.73, 13.26], [-6.39, -9.03, 15.52], [-10.92, -7.78, 17.65], [-7.29, -6.45, 6.65], [-8.21, -7.74, 8.8], [-7.3, -6.45, 11.03], [-8.21, -7.73, 13.27], [-7.32, -6.44, 15.51], [-8.2, -7.75, 17.8], [-4.56, -6.45, 6.65], [-9.12, -5.16, 8.8], [-4.56, -6.45, 11.03], [-5.48, -7.73, 13.27], [-4.59, -6.43, 15.52], [-5.54, -7.74, 17.72], [-5.47, -3.87, 6.65], [-6.38, -5.16, 8.8], [-5.47, -3.87, 11.03], [-6.39, -5.15, 13.27], [-5.49, -3.85, 15.51], [-6.45, -5.11, 17.66], [-2.73, -3.87, 6.65], [-7.29, -2.58, 8.8], [-2.74, -3.87, 11.03], [-3.66, -5.15, 13.27], [-2.74, -3.86, 15.52], [-3.67, -5.09, 17.72], [-3.65, -1.29, 6.65], [-4.56, -2.58, 8.8], [-3.65, -1.29, 11.03], [-4.56, -2.58, 13.27], [-3.64, -1.3, 15.5], [-4.55, -2.58, 17.8], [-0.91, -1.29, 6.65], [-5.47, 0.0, 8.8], [-0.91, -1.29, 11.03], [-5.47, -0.01, 13.26], [-4.55, 1.29, 15.48], [-5.42, -0.01, 17.65], [-10.94, -11.6, 6.65], [-2.73, 0.0, 8.8], [-10.94, -11.61, 11.03], [-2.74, -0.01, 13.25], [-10.94, -11.61, 15.47], [-2.71, 0.04, 17.66], [-8.21, -11.6, 6.65], [-12.77, -10.32, 8.8], [-11.85, -9.03, 11.03], [-3.64, 2.58, 13.25], [-11.85, -9.03, 15.48], [-12.76, -10.32, 17.72], [-5.48, -5.79, 31.69], [-5.78, -2.35, 31.8], [-7.0, -7.94, 30.24], [-8.06, -5.58, 29.47], [-6.54, -3.43, 29.48], [-5.48, -5.79, 28.67], [-3.96, -3.64, 27.13], [-7.3, -4.5, 27.14], [-5.48, -5.79, 25.59], [-6.54, -3.43, 24.82], [-8.06, -5.58, 24.81], [-3.93, -3.61, 24.02], [-5.48, -5.79, 22.67], [-5.8, -2.38, 22.44], [-6.96, -7.89, 20.93], [-7.89, -5.72, 19.93], [-6.34, -3.54, 19.93], [-5.25, -5.95, 19.74], [-2.44, -1.49, 31.69], [-11.86, -10.95, 31.8], [-3.96, -3.64, 30.24], [-5.02, -1.28, 29.47], [-3.5, 0.87, 29.48], [-2.44, -1.49, 28.67], [-10.04, -12.23, 27.13], [-4.26, -0.2, 27.14], [-2.44, -1.49, 25.59], [-3.5, 0.87, 24.82], [-5.02, -1.28, 24.81], [-10.04, -12.24, 24.09], [-2.39, -1.41, 22.61], [-11.86, -10.95, 22.33], [-3.98, -3.7, 20.92], [-5.24, -1.24, 20.02], [-3.79, 1.03, 19.94], [-2.76, -1.46, 19.76], [-8.52, -10.09, 31.69], [-8.82, -6.65, 31.8], [-10.04, -12.24, 30.24], [-11.1, -9.88, 29.47], [-9.58, -7.73, 29.48], [-8.52, -10.09, 28.67], [-7.0, -7.94, 27.13], [-10.34, -8.8, 27.14], [-8.52, -10.09, 25.59], [-9.58, -7.72, 24.82], [-11.1, -9.87, 24.81], [-7.02, -7.97, 24.02], [-8.58, -10.16, 22.61], [-8.8, -6.63, 22.44], [-10.32, -12.04, 20.04], [-11.35, -9.65, 19.94], [-9.69, -7.52, 20.01], [-8.66, -9.78, 19.75]], "largest_force_eV_per_A": 0.018}, "run_times": ["structure search with the learned potential PET-MAD and D3 (114 atoms): 122 s on 16 vCPUs (Intel Xeon).", "r²SCAN+rVV10 relaxation of a slab in our DFT code, 3 runs (54 to 114 atoms): 58 to 534 s each on 16 vCPUs (AMD EPYC, Intel Xeon).", "r²SCAN+rVV10 single point of a slab in our DFT code, 3 runs (54 to 114 atoms): 55 to 276 s each on 16 vCPUs (AMD EPYC)."]}